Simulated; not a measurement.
{"formula": "NH4NiPO4·H2O", "space_group": "Pmn2_1", "property": "infrared spectrum", "method": {"name": "r²SCAN+U+rVV10 (U = 2.4 eV on Ni), from the harmonic vibrations at Γ and the Born charges, with those charges from Berry phases, and with the electronic permittivity in HSE06", "program": "dft", "known_error": "In our tests of r²SCAN on 200 measured infrared and Raman lines of 41 crystals, half of the frequencies were within 1.6% and nine in ten within 7%, soft ones worst, but no intensity was compared with a measurement; none of those tests was on a magnet."}, "notes": ["In our tests HSE06's electronic permittivity was 5% below the measured one in MnO, and 7 to 25% below PBEsol+U's in four oxides.", "By symmetry, the optical modes are 17A2, seen in Raman spectra alone; and 24A1 + 16B1 + 24B2, seen in both Raman and infrared spectra.", "Only a few kinds of bond are examined in naming a mode's motion, so it may also stretch others.", "The magnetic order has less symmetry than the atoms, and the modes are averaged over its domains, so any splitting that it causes is left out.", "The lines are at their harmonic, transverse frequencies. Stability away from Γ wasn't calculated. Intensities are areas, averaged over directions and for a mole of the formula as it's written. A relative one has the largest as 100, and is null where symmetry forbids the line. Brackets give the direction of the field that is absorbed. Only the main shares of the kinetic energy are given.", "Harmonic stretches of bonds to H lie several per cent above the real ones.", "The remaining notes are on the crystal's structure and ground state.", "In our tests on oxides of divalent Mn or Ni, the gap in r²SCAN with a U was mostly too narrow, by up to 1.8 eV.", "r²SCAN+U+rVV10 can choose the wrong magnetic order, or give one to a crystal that really has none."], "caution": "Some of these results are doubtful; see the notes after them.", "structure": {"cell": {"a": 5.536, "b": 8.746, "c": 4.696}, "sites": [["N", "2a", 0, 0.0282, 0], ["H", "2a", 0, 0.9563, 0.1771], ["H", "2a", 0, 0.9626, 0.8138], ["H", "4b", 0.1402, 0.3115, 0.5565], ["H", "4b", 0.1532, 0.0946, 0.0053], ["Ni", "2a", 0, 0.4803, 0.1411], ["P", "2a", 0, 0.6911, 0.5668], ["O", "2a", 0, 0.2971, 0.4328], ["O", "2a", 0, 0.6671, 0.8869], ["O", "2a", 0, 0.8637, 0.5033], ["O", "4b", 0.2218, 0.6139, 0.4192]], "relaxed_in": "r²SCAN+U+rVV10 (U = 2.4 eV on Ni)", "starting_structure": "a calculated one from the Materials Project"}, "values": {"infrared_active_lines": 64, "strongest_line_cm-1": 2924, "its_intensity_km_per_mol": 1910, "total_intensity_km_per_mol": 12401, "highest_polar_longitudinal_frequency_cm-1": 3584, "lines": [{"frequency_cm-1": 72, "symmetry": "B1 (∥ a)", "relative_intensity": 12, "raman_active": true, "kinetic_energy": "N 49%, H 39%", "motion": "shifts NH₄ groups"}, {"frequency_cm-1": 101, "symmetry": "B1 (∥ a)", "relative_intensity": 2, "raman_active": true, "kinetic_energy": "O 46%, H 41%"}, {"frequency_cm-1": 124, "symmetry": "A2", "relative_intensity": null, "raman_active": true, "kinetic_energy": "N 46%, H 44%", "motion": "shifts NH₄ groups"}, {"frequency_cm-1": 126, "symmetry": "A1 (∥ c)", "relative_intensity": 1, "raman_active": true, "kinetic_energy": "N 40%, O 32%, Ni 16%"}, {"frequency_cm-1": 131, "symmetry": "A2", "relative_intensity": null, "raman_active": true, "kinetic_energy": "H 75%, O 17%", "motion": "turns H₂O groups"}, {"frequency_cm-1": 140, "symmetry": "B2 (∥ b)", "relative_intensity": 0, "raman_active": true, "kinetic_energy": "O 38%, N 27%"}, {"frequency_cm-1": 145, "symmetry": "A2", "relative_intensity": null, "raman_active": true, "kinetic_energy": "O 51%, P 22%", "motion": "shifts PO₄ groups"}, {"frequency_cm-1": 155, "symmetry": "B1 (∥ a)", "relative_intensity": 0, "raman_active": true, "kinetic_energy": "O 47%, H 46%"}, {"frequency_cm-1": 165, "symmetry": "A2", "relative_intensity": null, "raman_active": true, "kinetic_energy": "O 83%", "motion": "turns PO₄ groups"}, {"frequency_cm-1": 165, "symmetry": "B2 (∥ b)", "relative_intensity": 0, "raman_active": true, "kinetic_energy": "O 63%, Ni 24%"}, {"frequency_cm-1": 166, "symmetry": "A1 (∥ c)", "relative_intensity": 0, "raman_active": true, "kinetic_energy": "Ni 39%, O 38%"}, {"frequency_cm-1": 185, "symmetry": "A1 (∥ c)", "relative_intensity": 0, "raman_active": true, "kinetic_energy": "O 39%, N 29%, Ni 20%"}, {"frequency_cm-1": 198, "symmetry": "B2 (∥ b)", "relative_intensity": 2, "raman_active": true, "kinetic_energy": "N 31%, O 30%, Ni 23%"}, {"frequency_cm-1": 207, "symmetry": "A1 (∥ c)", "relative_intensity": 1, "raman_active": true, "kinetic_energy": "O 50%, N 34%"}, {"frequency_cm-1": 217, "symmetry": "A2", "relative_intensity": null, "raman_active": true, "kinetic_energy": "Ni 59%, O 36%"}, {"frequency_cm-1": 225, "symmetry": "B2 (∥ b)", "relative_intensity": 2, "raman_active": true, "kinetic_energy": "O 50%, N 28%"}, {"frequency_cm-1": 226, "symmetry": "B1 (∥ a)", "relative_intensity": 4, "raman_active": true, "kinetic_energy": "O 55%, Ni 41%"}, {"frequency_cm-1": 242, "symmetry": "B2 (∥ b)", "relative_intensity": 4, "raman_active": true, "kinetic_energy": "O 36%, N 35%"}, {"frequency_cm-1": 259, "symmetry": "A1 (∥ c)", "relative_intensity": 0, "raman_active": true, "kinetic_energy": "O 53%, P 17%"}, {"frequency_cm-1": 268, "symmetry": "A2", "relative_intensity": null, "raman_active": true, "kinetic_energy": "O 80%", "motion": "shifts H₂O groups"}, {"frequency_cm-1": 271, "symmetry": "A1 (∥ c)", "relative_intensity": 13, "raman_active": true, "kinetic_energy": "Ni 43%, O 30%"}, {"frequency_cm-1": 285, "symmetry": "B2 (∥ b)", "relative_intensity": 0, "raman_active": true, "kinetic_energy": "O 74%, N 18%", "motion": "turns PO₄ groups"}, {"frequency_cm-1": 285, "symmetry": "B1 (∥ a)", "relative_intensity": 3, "raman_active": true, "kinetic_energy": "O 81%"}, {"frequency_cm-1": 290, "symmetry": "A1 (∥ c)", "relative_intensity": 3, "raman_active": true, "kinetic_energy": "O 67%"}, {"frequency_cm-1": 312, "symmetry": "B2 (∥ b)", "relative_intensity": 3, "raman_active": true, "kinetic_energy": "O 47%, Ni 39%", "motion": "stretches Ni–O"}, {"frequency_cm-1": 320, "symmetry": "A1 (∥ c)", "relative_intensity": 2, "raman_active": true, "kinetic_energy": "O 65%, Ni 27%", "motion": "shifts H₂O groups"}, {"frequency_cm-1": 335, "symmetry": "A2", "relative_intensity": null, "raman_active": true, "kinetic_energy": "O 82%", "motion": "turns PO₄ groups"}, {"frequency_cm-1": 339, "symmetry": "B2 (∥ b)", "relative_intensity": 4, "raman_active": true, "kinetic_energy": "Ni 49%, O 41%", "motion": "stretches Ni–O"}, {"frequency_cm-1": 340, "symmetry": "B1 (∥ a)", "relative_intensity": 4, "raman_active": true, "kinetic_energy": "O 79%", "motion": "stretches Ni–O"}, {"frequency_cm-1": 352, "symmetry": "A2", "relative_intensity": null, "raman_active": true, "kinetic_energy": "H 67%, N 23%", "motion": "turns NH₄ groups"}, {"frequency_cm-1": 421, "symmetry": "B1 (∥ a)", "relative_intensity": 0, "raman_active": true, "kinetic_energy": "H 70%, O 18%", "motion": "turns NH₄ groups"}, {"frequency_cm-1": 439, "symmetry": "A2", "relative_intensity": null, "raman_active": true, "kinetic_energy": "O 93%", "motion": "bends PO₄ groups"}, {"frequency_cm-1": 444, "symmetry": "B1 (∥ a)", "relative_intensity": 0, "raman_active": true, "kinetic_energy": "O 83%", "motion": "bends PO₄ groups"}, {"frequency_cm-1": 458, "symmetry": "B2 (∥ b)", "relative_intensity": 0, "raman_active": true, "kinetic_energy": "O 59%, H 34%", "motion": "bends PO₄ groups"}, {"frequency_cm-1": 461, "symmetry": "A1 (∥ c)", "relative_intensity": 0, "raman_active": true, "kinetic_energy": "O 85%", "motion": "bends PO₄ groups"}, {"frequency_cm-1": 495, "symmetry": "B1 (∥ a)", "relative_intensity": 0, "raman_active": true, "kinetic_energy": "H 100%", "motion": "turns NH₄ groups"}, {"frequency_cm-1": 501, "symmetry": "A1 (∥ c)", "relative_intensity": 0, "raman_active": true, "kinetic_energy": "H 88%", "motion": "turns NH₄ groups"}, {"frequency_cm-1": 515, "symmetry": "B2 (∥ b)", "relative_intensity": 0, "raman_active": true, "kinetic_energy": "H 56%, O 42%", "motion": "turns NH₄ groups"}, {"frequency_cm-1": 551, "symmetry": "B1 (∥ a)", "relative_intensity": 7, "raman_active": true, "kinetic_energy": "O 74%, P 25%", "motion": "bends PO₄ groups"}, {"frequency_cm-1": 551, "symmetry": "A2", "relative_intensity": null, "raman_active": true, "kinetic_energy": "O 72%, P 23%", "motion": "bends PO₄ groups"}, {"frequency_cm-1": 551, "symmetry": "A1 (∥ c)", "relative_intensity": 2, "raman_active": true, "kinetic_energy": "O 81%, P 16%", "motion": "bends PO₄ groups"}, {"frequency_cm-1": 559, "symmetry": "B2 (∥ b)", "relative_intensity": 4, "raman_active": true, "kinetic_energy": "O 75%, P 21%", "motion": "bends PO₄ groups"}, {"frequency_cm-1": 580, "symmetry": "A2", "relative_intensity": null, "raman_active": true, "kinetic_energy": "H 98%", "motion": "turns NH₄ groups"}, {"frequency_cm-1": 620, "symmetry": "A1 (∥ c)", "relative_intensity": 15, "raman_active": true, "kinetic_energy": "O 71%, P 25%", "motion": "bends PO₄ groups"}, {"frequency_cm-1": 642, "symmetry": "B2 (∥ b)", "relative_intensity": 2, "raman_active": true, "kinetic_energy": "O 69%, P 24%", "motion": "bends PO₄ groups"}, {"frequency_cm-1": 855, "symmetry": "A1 (∥ c)", "relative_intensity": 0, "raman_active": true, "kinetic_energy": "H 85%", "motion": "turns H₂O groups"}, {"frequency_cm-1": 855, "symmetry": "B2 (∥ b)", "relative_intensity": 14, "raman_active": true, "kinetic_energy": "H 92%", "motion": "turns H₂O groups"}, {"frequency_cm-1": 863, "symmetry": "B1 (∥ a)", "relative_intensity": 0, "raman_active": true, "kinetic_energy": "H 98%", "motion": "turns H₂O groups"}, {"frequency_cm-1": 864, "symmetry": "A2", "relative_intensity": null, "raman_active": true, "kinetic_energy": "H 92%", "motion": "turns H₂O groups"}, {"frequency_cm-1": 932, "symmetry": "A1 (∥ c)", "relative_intensity": 3, "raman_active": true, "kinetic_energy": "O 95%", "motion": "stretches P–O symmetrically"}, {"frequency_cm-1": 933, "symmetry": "B2 (∥ b)", "relative_intensity": 3, "raman_active": true, "kinetic_energy": "O 95%", "motion": "stretches P–O symmetrically"}, {"frequency_cm-1": 940, "symmetry": "B1 (∥ a)", "relative_intensity": 46, "raman_active": true, "kinetic_energy": "O 58%, P 40%", "motion": "stretches P–O antisymmetrically"}, {"frequency_cm-1": 960, "symmetry": "A2", "relative_intensity": null, "raman_active": true, "kinetic_energy": "O 55%, P 40%", "motion": "stretches P–O antisymmetrically"}, {"frequency_cm-1": 1005, "symmetry": "B2 (∥ b)", "relative_intensity": 46, "raman_active": true, "kinetic_energy": "O 58%, P 40%", "motion": "stretches P–O antisymmetrically"}, {"frequency_cm-1": 1058, "symmetry": "A1 (∥ c)", "relative_intensity": 35, "raman_active": true, "kinetic_energy": "O 60%, P 37%", "motion": "stretches P–O antisymmetrically"}, {"frequency_cm-1": 1085, "symmetry": "B2 (∥ b)", "relative_intensity": 2, "raman_active": true, "kinetic_energy": "O 61%, P 38%", "motion": "stretches P–O antisymmetrically"}, {"frequency_cm-1": 1103, "symmetry": "A1 (∥ c)", "relative_intensity": 12, "raman_active": true, "kinetic_energy": "O 54%, P 41%", "motion": "stretches P–O antisymmetrically"}, {"frequency_cm-1": 1422, "symmetry": "A1 (∥ c)", "relative_intensity": 0, "raman_active": true, "kinetic_energy": "H 89%", "motion": "bends NH₄ groups"}, {"frequency_cm-1": 1462, "symmetry": "B2 (∥ b)", "relative_intensity": 0, "raman_active": true, "kinetic_energy": "H 88%", "motion": "bends NH₄ groups"}, {"frequency_cm-1": 1466, "symmetry": "A1 (∥ c)", "relative_intensity": 8, "raman_active": true, "kinetic_energy": "H 88%", "motion": "bends NH₄ groups"}, {"frequency_cm-1": 1482, "symmetry": "B2 (∥ b)", "relative_intensity": 7, "raman_active": true, "kinetic_energy": "H 87%", "motion": "bends NH₄ groups"}, {"frequency_cm-1": 1525, "symmetry": "B1 (∥ a)", "relative_intensity": 9, "raman_active": true, "kinetic_energy": "H 87%", "motion": "bends NH₄ groups"}, {"frequency_cm-1": 1566, "symmetry": "A1 (∥ c)", "relative_intensity": 14, "raman_active": true, "kinetic_energy": "H 91%", "motion": "bends H₂O groups"}, {"frequency_cm-1": 1567, "symmetry": "A2", "relative_intensity": null, "raman_active": true, "kinetic_energy": "H 89%", "motion": "bends NH₄ groups"}, {"frequency_cm-1": 1568, "symmetry": "B2 (∥ b)", "relative_intensity": 0, "raman_active": true, "kinetic_energy": "H 91%", "motion": "bends H₂O groups"}, {"frequency_cm-1": 1711, "symmetry": "B2 (∥ b)", "relative_intensity": 0, "raman_active": true, "kinetic_energy": "H 100%", "motion": "bends NH₄ groups"}, {"frequency_cm-1": 1726, "symmetry": "A2", "relative_intensity": null, "raman_active": true, "kinetic_energy": "H 100%", "motion": "bends NH₄ groups"}, {"frequency_cm-1": 1740, "symmetry": "A1 (∥ c)", "relative_intensity": 0, "raman_active": true, "kinetic_energy": "H 99%", "motion": "bends NH₄ groups"}, {"frequency_cm-1": 1811, "symmetry": "B1 (∥ a)", "relative_intensity": 0, "raman_active": true, "kinetic_energy": "H 100%", "motion": "bends NH₄ groups"}, {"frequency_cm-1": 2924, "symmetry": "A1 (∥ c)", "relative_intensity": 100, "raman_active": true, "kinetic_energy": "H 91%", "motion": "stretches N–H antisymmetrically"}, {"frequency_cm-1": 2928, "symmetry": "B2 (∥ b)", "relative_intensity": 6, "raman_active": true, "kinetic_energy": "H 90%", "motion": "stretches N–H antisymmetrically"}, {"frequency_cm-1": 3022, "symmetry": "A1 (∥ c)", "relative_intensity": 15, "raman_active": true, "kinetic_energy": "H 94%", "motion": "stretches N–H"}, {"frequency_cm-1": 3051, "symmetry": "B2 (∥ b)", "relative_intensity": 52, "raman_active": true, "kinetic_energy": "H 97%", "motion": "stretches N–H"}, {"frequency_cm-1": 3291, "symmetry": "A1 (∥ c)", "relative_intensity": 0, "raman_active": true, "kinetic_energy": "H 96%", "motion": "stretches N–H"}, {"frequency_cm-1": 3309, "symmetry": "A2", "relative_intensity": null, "raman_active": true, "kinetic_energy": "H 91%", "motion": "stretches N–H antisymmetrically"}, {"frequency_cm-1": 3310, "symmetry": "B1 (∥ a)", "relative_intensity": 63, "raman_active": true, "kinetic_energy": "H 91%", "motion": "stretches N–H antisymmetrically"}, {"frequency_cm-1": 3320, "symmetry": "B2 (∥ b)", "relative_intensity": 43, "raman_active": true, "kinetic_energy": "H 94%", "motion": "stretches N–H"}, {"frequency_cm-1": 3527, "symmetry": "A1 (∥ c)", "relative_intensity": 25, "raman_active": true, "kinetic_energy": "H 96%", "motion": "stretches O–H symmetrically"}, {"frequency_cm-1": 3532, "symmetry": "B2 (∥ b)", "relative_intensity": 2, "raman_active": true, "kinetic_energy": "H 96%", "motion": "stretches O–H symmetrically"}, {"frequency_cm-1": 3557, "symmetry": "B1 (∥ a)", "relative_intensity": 52, "raman_active": true, "kinetic_energy": "H 93%", "motion": "stretches O–H antisymmetrically"}, {"frequency_cm-1": 3559, "symmetry": "A2", "relative_intensity": null, "raman_active": true, "kinetic_energy": "H 92%", "motion": "stretches O–H antisymmetrically"}]}, "ground_state": {"method": "r²SCAN+U+rVV10", "program": "dft", "energy_above_hull_meV_per_atom": 0, "magnetic_order": "antiferromagnetic"}, "notes_on_the_results": {"notes": ["The Born charges, as means over directions and each element's atoms, are −0.87 for N, 0.57 for H, 2.00 for Ni, 3.44 for P and −1.59 for O. A line's dipole needn't follow from the mean Born charges, since their principal values run from 0.21 to 1.42 for H and from −2.60 to −0.82 for O.", "The polar mode at 72 cm⁻¹ is so soft that a small error in the forces would move it far.", "In this method a strain lowers the structure's energy, so it is mechanically unstable, and these values are for it undistorted."]}, "run_times": {"this_property": ["r²SCAN+U+rVV10 finite-difference Γ-point phonons with their ground state (56 atoms, 24 k-points, spin-polarised): 24 min on 16 vCPUs (AMD EPYC).", "r²SCAN+U+rVV10 single point with Berry-phase polarisation, 85 runs (56 atoms, 45 k-points, spin-polarised): 18 to 55 s each on 16 vCPUs (AMD EPYC), summing to 59 min.", "HSE06 single point (56 atoms, 9 k-points, spin-polarised): 46 s on 16 vCPUs (AMD EPYC).", "HSE06 DFPT permittivity and Born charges with their ground state (56 atoms, 9 k-points, further k-points of its own for the field's response, spin-polarised): 4.2 min on 32 vCPUs (AMD EPYC).", "Together these used 25 vCPU-hours."]}}